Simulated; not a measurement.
{"formula": "La8RuAg2N", "space_group": "P-1", "property": "Bader charges", "method": {"name": "r²SCAN, with Bader's analysis of the density", "program": "our DFT code", "known_error": "In our tests on over 100 crystals, our DFT code's and VASP's mean charges of an element differed by 0.01 e in the median, and by about 0.3 e at most, in perchlorates, where our DFT code's match a calculation with all the electrons."}, "notes": ["Sites are numbered by element in the order of the structure's list, and are given only where an element's atoms differ by 0.05 e or more.", "A Bader charge is not an oxidation state: in a salt it's usually smaller, and in an alloy it also counts how the atoms share the space.", "Our own script averages the atoms' charges, and gives any maximum of the density on a bond between two like atoms of a non-metal or metalloid to those atoms.", "Electrons between the atoms, as in an electride, count as an atom's unless the density has a maximum there."], "values": {"mean_charges_e": {"La": 0.85, "Ru": -2.15, "Ag": -1.41, "N": -1.79}, "charges_of_unlike_sites_e": {"La1": 0.96, "La2": 0.57, "La3": 0.91, "La4": 0.94}, "mean_basin_volumes_Å3": {"La": 30.5, "Ru": 35.2, "Ag": 33.0, "N": 15.2}}, "structure": {"cell": {"a": 6.677, "b": 7.147, "c": 7.75, "alpha": 94.42, "beta": 101.37, "gamma": 93.02}, "sites": [["La", "2i", 0.1536, 0.709, 0.4159], ["La", "2i", 0.2204, 0.6073, 0.9642], ["La", "2i", 0.2253, 0.1861, 0.2955], ["La", "2i", 0.2786, 0.0604, 0.7798], ["Ru", "1a", 0, 0, 0], ["Ag", "2i", 0.4248, 0.454, 0.6627], ["N", "1b", 0, 0, 0.5]], "relaxed_in": "r²SCAN", "starting_structure": "a calculated one from the Alexandria database"}, "ground_state": {"method": "r²SCAN", "program": "our DFT code", "energy_above_hull_meV_per_atom": 69, "magnetic_order": "none", "kind_of_order_is_decided_in_this_method": false}, "run_times": {"this_property": ["Our DFT code, r²SCAN single point with Bader charges (12 atoms, 280 k-points): 40 s on 16 vCPUs (AMD EPYC)."]}}